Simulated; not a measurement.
{"formula": "Sr2FeN2", "space_group": "P-1", "property": "refractive index and optical absorption", "method": {"name": "r²SCAN by independent particles, moved to HSE06's gap, without excitons, local fields, phonons or spin–orbit coupling", "program": "dft", "known_error": "We have no test on magnets, and in our tests on 54 other crystals with direct gaps over 1.2 eV, it missed the refractive index measured below the gap by 3% on average."}, "notes": ["HSE06 can open a false gap in a magnetic chalcogenide, pnictide or intermetallic compound of V, Cr, Fe, Co or Ni that is really a metal, or make a real gap far too wide: in one of our tests three times the measured one.", "The onsets share the error of HSE06's gap. In our tests on 44 magnetic insulators of 3d metals, HSE06 missed the measured gap, mostly an edge of absorption, by 0.7 eV on average, and was usually too wide.", "Coordinates of k are in the reciprocal axes of the conventional cell.", "The remaining notes are on the crystal's structure and ground state.", "r²SCAN can choose the wrong magnetic order, or give one to a crystal that really has none.", "r²SCAN puts the magnetic metals Cr, Fe and Co too low in energy beside many of their compounds, so this crystal's energy above the hull may be too high."], "caution": "Some of these results are doubtful; see the notes after them.", "values": {"refractive_index_at_long_wavelengths": 2.54, "electronic_permittivity": 6.45, "refractive_index_at_589_nm": 3.03, "refractive_index_at_589_nm_by_polarisation": {"at 43° from c": 2.72, "at 32° from a": 2.92, "at 11° from b": 3.4}, "birefringence_at_long_wavelengths": 0.204, "birefringence_at_589_nm": 0.679, "abbe_number": null, "onset_of_direct_absorption_at_1_per_μm_eV": 1.96, "onset_above_band_gap_eV": 0.65, "onset_of_direct_absorption_at_10_per_μm_eV": 2.52, "direct_absorption_at_589_nm_per_μm": 3.5, "efficiency_of_an_ideal_solar_cell_0.5_μm_thick_by_direct_absorption_percent": 19.6}, "structure": {"cell": {"a": 6.514, "b": 8.678, "c": 8.908, "alpha": 90.18, "beta": 109.41, "gamma": 102.32}, "sites": [["Sr", "2i", 0.114, 0.6941, 0.8312], ["Sr", "2i", 0.1356, 0.7006, 0.238], ["Sr", "2i", 0.2715, 0.4366, 0.5654], ["Sr", "2i", 0.3577, 0.1356, 0.8574], ["Sr", "2i", 0.3905, 0.1544, 0.3218], ["Fe", "1a", 0, 0, 0], ["Fe", "2i", 0.0882, 0.8939, 0.5233], ["Fe", "2i", 0.3916, 0.4679, 0.0897], ["N", "2i", 0.1851, 0.7156, 0.5485], ["N", "2i", 0.2107, 0.1085, 0.5446], ["N", "2i", 0.2599, 0.9293, 0.0681], ["N", "2i", 0.294, 0.4389, 0.865], ["N", "2i", 0.3011, 0.4445, 0.2692]], "relaxed_in": "r²SCAN", "starting_structure": "a calculated one from the Materials Project"}, "ground_state": {"method": "r²SCAN", "program": "dft", "energy_above_hull_meV_per_atom": 12, "magnetic_order": "ferrimagnetic", "kind_of_order_is_decided_in_this_method": false}, "notes_on_the_results": {"notes": ["Every transition is moved up by 1.00 eV, which makes the least direct gap 1.48 eV, as in HSE06. The band gap in HSE06 is 1.31 eV, and without a phonon or the flip of a spin nothing is absorbed between the two.", "The transition across r²SCAN's least direct gap, at the zone-boundary point k = (0.5, 0, 0), is weak: its Kane energy 2|p|²/m is 0.02 eV, as a mean over polarisations. The first transition at that point whose mean Kane energy is 1 eV or more lies 2.47 eV higher.", "Direct absorption that is under 1 per μm, but can still matter in a thick piece, begins at the least direct gap of 1.48 eV.", "Some polarisation reaches 1 per μm at 1.48 eV, and at 2.03 eV all of them do, a spread of 0.55 eV. The first polarisation lies at 10° from b and the last at 43° from b, 52° apart. In between, the strongest absorption falls back to 0.55 per μm, at 1.89 eV.", "Up to 8 eV, the mean ε₂, smoothed, has a peak of 7.9 at 4.4 eV.", "Light of 589 nm lies above the direct gap, so the index there is the real part of a complex one, which we haven't tested and which can change fast with the wavelength. The mean index rises by 0.2064 from 656 to 486 nm, for an Abbe number of 9.8, which doesn't count, since the crystal absorbs at or near those wavelengths.", "Sunlight (AM1.5G) offers 35.6 mA/cm² above the band gap of 1.31 eV, of which a film 500 nm thick on a mirror, with no reflection at its front, absorbs 21.3 by direct transitions. With only the radiative loss of a perfect absorber with that gap, a film's efficiency would be 19.6%. That is as uncertain as the absorption near the edge.", "The shift exceeds the gap that it corrects, so the strength of the absorption near the edge is uncertain. Where that absorption is strong, the index is uncertain too, even at long wavelengths. In a magnet one shift for all transitions is crude, and those within an ion's own shell, which colour many such crystals, are missing. Its magnetic order, with its orbitals, has less symmetry than the given structure, and so adds to any difference between polarisations. Domains, or warmth, would average that part out.", "The remaining notes are on the crystal's structure and ground state.", "The magnetic order is undecided, since most of the net moment is that of Fe spins, alone or in chains or layers, on which the other spins' couplings largely cancel, and no order was obtained that differs only in that these alternate.", "In its magnetic order, a distortion shifts atoms by up to 0.06 Å, which is averaged out in the structure that is given.", "Without a U, the gap in r²SCAN of a compound with moments on an open d shell can be several times too narrow."]}, "run_times": {"this_property": ["HSE06 single point with band energies (25 atoms, 18 k-points, bands at 6 k-points, spin-polarised): 3.7 min on 16 vCPUs (AMD EPYC).", "r²SCAN single point with independent-particle optics, 2 runs (25 atoms, 96 k-points, spin-polarised): 6.4 min (1 k-point for the optics, 105 empty bands) and 33 min (166 empty bands) on 16 vCPUs (AMD EPYC).", "Together these used 11 vCPU-hours."]}}